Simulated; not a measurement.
{"what": "the O 1s and Hf 4f XPS lines at a defect", "defect": "interstitial O", "place": "2.2 Å into the amorphous SiO₂ from interface 2, amorphous HfO₂ over amorphous SiO₂", "stack": "amorphous HfO₂ on amorphous SiO₂", "series": ["XPS lines: interstitial O in a stack of amorphous HfO₂ on amorphous SiO₂, by its depth at interface 2, amorphous HfO₂ over amorphous SiO₂"], "model": "The clean cell has 225 atoms and is 11.0 × 11.0 Å in the plane. It repeats 12 Å of amorphous HfO₂ and 12 Å of amorphous SiO₂, with no vacuum. The periodic stack has 12 Å of amorphous HfO₂ and 12 Å of amorphous SiO₂, with two abrupt interfaces and no hydrogen. Both glasses were melted and quenched together, with walls to keep their cations from mixing, on the learned potential NEP89, and then annealed on the learned potential PET-MAD, while a restraint kept the layers from polarising along the normal. This one was chosen from 12 that r²SCAN relaxed, by their energies, gaps, built-in fields and odd coordinations. r²SCAN aged it by keeping whichever of 441 local disturbances lowered it, and relaxed its atoms and its period at a fixed area. It is one model of many possible local structures.", "method": "XPS binding energies by ΔSCF in VASP 6.6.1, with plane waves to 420 eV and PAW potentials, in the screened hybrid HSE06, the meta-GGA r²SCAN and the GGA PBEsol, each self-consistent. A binding energy is the total energy with one core electron taken from one atom, less the ground state's, with the atoms held. The valence electrons relax about the hole. The hole is spherical and has no spin, and the other core electrons are frozen, so there are no multiplets, spin–orbit splittings, satellites or widths. The structures were relaxed beforehand in our DFT code's HSE06. The runs have the one k-point (¼, ¼, ¼). The electron leaves the cell, and the hole's periodic images are removed by this study's own solution of Komsa and Pasquarello's model, with the layers' calculated optical permittivities. That leaves a lone hole at its nearest interface, with the thick layer on each side going on for ever, and with any layer of under 8.5 Å between them as it is. No layer has free carriers. The defect has the lowest form that a search found near its site, from starts that were built by rule or proposed by learned potentials. It's named as it was built, and its bonds show what it became. Only a few of the added and near atoms have a hole. Most near ones were picked for a bond to an added atom or for the largest change of their potential in our DFT code, so they aren't typical. Each charge has the spin that a search for lower electronic states found in our DFT code, and keeps it with the hole. Of the charges that stayed at the defect, those given are up to three that HSE06 has lowest as the Fermi level crosses the gap of amorphous HfO₂, with the one at its top, and the neutral one of a bare O vacancy. None under −4 was tried, and those over +4 only for some impurities and added protons. The defect's own images are removed by that model too, with static permittivities, and its cell is lined up with the clean stack at the far atoms. The PAW files are Hf_sv_GW, O and Si_GW. VASP's warning from BRMIX comes once, as a charged cell's run starts from neutral atoms' densities, and is harmless there. Where mixing didn't settle, a run went on by direct minimisation, and any error from FEXCP is that first try's.", "known_errors": "Against measurements, this study's HSE06 values (r²SCAN's at metals) were off on average by 0.32 eV (28.4%) in 55 shifts of atoms at interfaces or defects (with the right sign in 50 of the 51 of 0.3 eV or more), 0.33 eV (12.1%) in 16 shifts between layers (with the right sign in 16 of the 16 of 0.3 eV or more) and 0.42 eV (42% of a typical shift of 1 eV) in 38 lines counted from another element's or from a metal's Fermi level. Our marks are 25% with nine right signs in ten for each of the first two groups, and 0.5 eV for the third. By those, the first misses. Without GeO₂'s values, whose miss led us to change Ge's PAW file, the first group was 0.29 eV (26.6%) off, and the first misses. 49 more measured values have no calculated one. A measured peak's assignment to a bonding is itself often inferred, and some were measured on another shell, as Ga's and Ge's 3d. Of the shifts in the first two groups, O's 12 were 0.50 eV (32.1%) off. As a test of the frozen core, HSE06's shifts between gas molecules were set against all-electron ΔSCF in PySCF: O 1s was, on average over 15 shifts, 0.02 eV (1%) off; Hf 4f was, on average over 3 shifts, 0.29 eV (21%) too large. In r²SCAN, a cell of twice the area moved six shifts in three clean stacks by up to 0.04 eV (4% of a shift of 1 eV), and a 4 × 4 mesh of k-points by up to 0.01. A shift between two layers includes this model's interface dipole. Its error can only be judged from the band offsets, which have the functional's own error too. In our DFT code's HSE06 its barrier for holes from amorphous HfO₂ into amorphous SiO₂, as a mean over its interfaces, is 0.37 eV (36%) under the median of 2 laboratories' measurements. Over this study's defects the size checks average 0.02, 0.03 and 0.07 eV at charges 0, ±1 and ±2 (about 9, 3 and 6% of the initial-state changes), though far-reaching forms have none. At ±3 and ±4, where few have one, the correction for the defect's images averages 0.4 eV (25%). No higher charge has one, so those are the least sure. ", "notes": ["With the defect in charge −2, 11 bonds beyond the defect's own atoms have formed or broken, so the changes include a rearrangement of the stack.", "No value is given where the hole pulls an empty level under the filled ones, and draws electrons into it, which sudden photoemission need not do. That is so in r²SCAN and PBEsol for O226 in charge 0.", "A hole and its periodic images can pull an empty level under the filled ones, and the lowest state then has electrons in that level, which sudden photoemission need not put there. Where that happened or was likely, or the run didn't settle, the value is instead that of the state which direct minimisation reaches from the ground state's orbitals, with no empty bands, of which VASP warns. That is so in r²SCAN and PBEsol for O62 in charge 0."], "conventions": "A shift is positive where the binding energy is higher, and counts from a layer's mean line in the clean stack: O 1s and Hf 4f from that of the amorphous HfO₂. A mean line is that of the layer's regular inner atoms, with their mean initial state and the mean screening of up to three of them. A shift's initial-state part is that of the core's Kohn–Sham level in the ground state, and its final-state part is the rest, which comes from how the hole is screened. Each binding energy is calculated as a difference from the same line in a gas, and put on an absolute scale by the measured O 1s at 539.9 eV in H₂O (as given in Huang, J. Chem. Theory Comput., 20, 7990, 2024). A shift uses no measured value. The valence edge of amorphous HfO₂ is its bulk's, at the layer's middle in the clean stack, in each functional's own bands, and a crystal's includes spin–orbit coupling. Its distance from this cell's last filled level is our DFT code's, with r²SCAN's for PBEsol. A measurement from the Fermi level is higher by that level's height over the edge. An IAO charge is an atom's charge in our DFT code's intrinsic atomic orbitals, in HSE06, without the hole. Atoms keep their numbers in the clean stack. A depth counts from the plane that divides two layers, which an interface's own atoms can lie on either side of. Interface 1 is amorphous HfO₂ under amorphous SiO₂. Interface 2 is amorphous HfO₂ over amorphous SiO₂. Added atoms follow the last. A change is an atom's binding energy with the defect, less its own in the clean stack. Places in Å count from the defect's centre, with z across the layers. In the model of the images the defect is three Gaussian charges of either sign, at that centre and 4 Å above and below it, which add up to its own and are fitted to the far atoms' levels. A size check is what a cell of twice the area, relaxed again, would add to a line's initial-state part, going by the potential at that atom in our DFT code's HSE06. The values don't include it.", "mean_lines_of_the_clean_stack": [{"line": "Hf 4f", "layer": "amorphous HfO₂", "inner_atoms": 22, "of_which_a_hole_counts_in_the_mean": 3, "shift_eV": "the zero", "Hf 4f binding energy from the valence edge of amorphous HfO₂, less that of gaseous HfF₄ from the vacuum, eV": {"HSE06": -11.5, "r²SCAN": -10.71, "PBEsol": -10.43}, "standard_deviation_of_their_initial_state_shifts_in_PBEsol_eV": 0.26, "slope_of_the_layer's_initial_state_shifts_along_z_in_PBEsol_eV_per_nm": -0.24, "part of the line that is screening by the other layers, in the continuum model, eV": 0.05}, {"line": "O 1s", "layer": "amorphous HfO₂", "inner_atoms": 38, "of_which_a_hole_counts_in_the_mean": 3, "shift_eV": "the zero", "O 1s binding energy from the valence edge of amorphous HfO₂, eV": {"HSE06": 527.54, "r²SCAN": 528.27, "PBEsol": 528.68}, "standard_deviation_of_their_initial_state_shifts_in_PBEsol_eV": 0.28, "slope_of_the_layer's_initial_state_shifts_along_z_in_PBEsol_eV_per_nm": -0.24, "part of the line that is screening by the other layers, in the continuum model, eV": 0.06}, {"line": "O 1s", "layer": "amorphous SiO₂", "inner_atoms": 34, "of_which_a_hole_counts_in_the_mean": 3, "shift_eV": {"HSE06": 1.75, "r²SCAN": 1.81, "PBEsol": 1.71}, "O 1s binding energy from the valence edge of amorphous HfO₂, eV": {"HSE06": 529.28, "r²SCAN": 530.08, "PBEsol": 530.39}, "standard_deviation_of_their_initial_state_shifts_in_PBEsol_eV": 0.18, "slope_of_the_layer's_initial_state_shifts_along_z_in_PBEsol_eV_per_nm": -0.17, "part of the line that is screening by the other layers, in the continuum model, eV": -0.1}], "the_same_atoms_in_the_clean_stack": [{"atom": "O62", "place": "1.4 Å into the amorphous SiO₂ from interface 2", "bonds_angstrom": {"Si132": 1.7, "Si150": 1.712, "Hf21": 2.329}, "bond_angles_degrees": [90, 122, 125], "iao_charge": -0.88, "O 1s shift, eV": {"HSE06": 2.16, "r²SCAN": 2.19, "PBEsol": 2.04}, "parts_of_PBEsol's_shift_eV": {"initial_state": 1.1, "final_state": 0.94}}, {"atom": "Hf21", "place": "0.2 Å into the amorphous HfO₂ from interface 2", "bonds_angstrom": {"O170": 2.034, "O115": 2.037, "O85": 2.109, "O187": 2.109, "O102": 2.209, "O208": 2.269, "O62": 2.329}, "iao_charge": 1.64, "Hf 4f shift, eV": {"HSE06": 0.72, "r²SCAN": 0.71, "PBEsol": 0.66}, "parts_of_PBEsol's_shift_eV": {"initial_state": 0.52, "final_state": 0.14}}], "with_the_defect": [{"charge": "0", "net_spin_moment_mu_B": 0, "Fermi levels at which our DFT code's HSE06 has it lowest of the charges that stayed at the defect, in eV over the valence edge of amorphous HfO₂ where that layer comes nearest, in a gap of 5.55 eV": [0.0, 1.45], "place": "2.2 Å into the amorphous SiO₂ from interface 2", "new_bonds_angstrom": {"O62–O226": 1.45, "Si150–O226": 1.67}, "broken_bonds_angstrom": {"Hf28–O89": 2.99, "O62–Si150": 2.5}, "atoms_with_a_hole": [{"atom": "O226", "which": "added", "place": "2.2 Å into the amorphous SiO₂ from interface 2", "bonds_angstrom": {"O62": 1.451, "Si150": 1.674}, "bond_angles_degrees": [106], "iao_charge": -0.46, "O 1s shift, eV": {"HSE06": 3.16}, "size_check_eV": 0.03}, {"atom": "O62", "which": "bonded to the added O", "place": "1.7 Å into the amorphous SiO₂ from interface 2", "bonds_angstrom": {"O226": 1.451, "Si132": 1.745, "Hf21": 2.325}, "bond_angles_degrees": [98, 119, 125], "iao_charge": -0.45, "O 1s shift, eV": {"HSE06": 3.73, "r²SCAN": 3.67, "PBEsol": 3.48}, "parts_of_PBEsol's_shift_eV": {"initial_state": 2.84, "final_state": 0.64}, "change_eV": {"HSE06": 1.57, "r²SCAN": 1.48, "PBEsol": 1.44}, "parts_of_PBEsol's_change_eV": {"initial_state": 1.74, "final_state": -0.3}, "size_check_eV": 0.02}, {"atom": "Hf21", "which": "3.3 Å from the defect's centre", "place": "0.2 Å into the amorphous HfO₂ from interface 2", "bonds_angstrom": {"O115": 2.044, "O170": 2.058, "O187": 2.101, "O85": 2.136, "O102": 2.208, "O208": 2.27, "O62": 2.325}, "iao_charge": 1.63, "Hf 4f shift, eV": {"HSE06": 0.86, "r²SCAN": 0.83, "PBEsol": 0.76}, "parts_of_PBEsol's_shift_eV": {"initial_state": 0.65, "final_state": 0.11}, "change_eV": {"HSE06": 0.14, "r²SCAN": 0.12, "PBEsol": 0.1}, "parts_of_PBEsol's_change_eV": {"initial_state": 0.13, "final_state": -0.03}, "size_check_eV": -0.04}], "near_atoms_angstrom": {"O226": [0.0, 0.0, 0.0], "O62": [0.44, 1.28, 0.53], "Si150": [0.12, -1.1, 1.26], "Si132": [-1.07, 2.13, 0.34], "O208": [1.66, -0.82, 1.69], "O96": [-0.33, -2.5, 0.66], "O199": [-1.61, 1.76, -1.12], "O216": [-0.73, -0.73, 2.54], "O75": [-1.97, 1.63, 1.54], "O158": [-0.26, -1.89, -2.35], "O87": [2.18, -1.08, -2.01], "O159": [-2.51, -0.72, -1.84], "Hf21": [1.75, 1.31, 2.45], "Si133": [-2.59, 0.87, -2.07], "Si135": [-1.83, -2.14, -2.23], "Si127": [-1.88, -3.07, 0.52], "Si147": [1.09, -1.57, -3.12]}, "PBEsol's initial-state changes of the near atoms' lines, with no hole, eV": {"O62 1s": 1.74, "Si150 2p": -0.21, "Si132 2p": 0.09, "O208 1s": 0.07, "O96 1s": 0.01, "O199 1s": 0.0, "O216 1s": 0.11, "O75 1s": 0.14, "O158 1s": 0.05, "O87 1s": -0.05, "O159 1s": 0.04, "Hf21 4f": 0.13, "Si133 2p": 0.0, "Si135 2p": 0.09, "Si127 2p": 0.02, "Si147 2p": 0.01}}, {"charge": "−2", "net_spin_moment_mu_B": 0, "Fermi levels at which our DFT code's HSE06 has it lowest of the charges that stayed at the defect, in eV over the valence edge of amorphous HfO₂ where that layer comes nearest, in a gap of 5.55 eV": [1.46, 5.55], "place": "1.4 Å into the amorphous SiO₂ from interface 2", "new_bonds_angstrom": {"Hf15–O115": 2.38, "Hf15–O170": 2.17, "Hf16–O170": 2.21, "Hf21–O226": 1.96, "Hf22–O102": 2.01, "Hf35–O55": 2.23, "Si138–O226": 1.6}, "broken_bonds_angstrom": {"Hf5–O214": 3.07, "Hf15–O55": 3.4, "Hf21–O102": 3.44, "Hf28–O212": 3.02, "Hf35–O43": 3.18, "Si138–O170": 3.12}, "atoms_with_a_hole": [{"atom": "O226", "which": "added", "place": "1.4 Å into the amorphous SiO₂ from interface 2", "bonds_angstrom": {"Si138": 1.604, "Hf21": 1.955}, "bond_angles_degrees": [128], "iao_charge": -0.84, "O 1s shift, eV": {"HSE06": 0.24, "r²SCAN": 0.29, "PBEsol": 0.22}, "parts_of_PBEsol's_shift_eV": {"initial_state": -0.63, "final_state": 0.85}}, {"atom": "O62", "which": "3.3 Å from the defect's centre", "place": "1.5 Å into the amorphous SiO₂ from interface 2", "bonds_angstrom": {"Si132": 1.687, "Si150": 1.712, "Hf21": 2.401}, "bond_angles_degrees": [93, 122, 123], "iao_charge": -0.89, "O 1s shift, eV": {"HSE06": 1.69, "r²SCAN": 1.73, "PBEsol": 1.6}, "parts_of_PBEsol's_shift_eV": {"initial_state": 0.57, "final_state": 1.03}, "change_eV": {"HSE06": -0.47, "r²SCAN": -0.46, "PBEsol": -0.44}, "parts_of_PBEsol's_change_eV": {"initial_state": -0.53, "final_state": 0.09}}, {"atom": "Hf21", "which": "bonded to the added O", "place": "0.1 Å into the amorphous SiO₂ from interface 2", "bonds_angstrom": {"O226": 1.955, "O170": 2.074, "O85": 2.138, "O115": 2.179, "O187": 2.192, "O208": 2.219, "O62": 2.401}, "iao_charge": 1.61, "Hf 4f shift, eV": {"HSE06": 0.03, "r²SCAN": 0.04, "PBEsol": 0.03}, "parts_of_PBEsol's_shift_eV": {"initial_state": -0.18, "final_state": 0.21}, "change_eV": {"HSE06": -0.69, "r²SCAN": -0.67, "PBEsol": -0.64}, "parts_of_PBEsol's_change_eV": {"initial_state": -0.69, "final_state": 0.05}}], "near_atoms_angstrom": {"O226": [0.0, 0.0, 0.0], "Si138": [1.07, -1.18, -0.22], "Hf21": [-1.43, 0.1, 1.33], "O67": [2.19, -0.64, -1.22], "O60": [0.31, -2.47, -0.85], "O213": [1.91, -1.59, 1.11], "O170": [-0.28, -1.07, 2.59], "O208": [-1.96, -2.03, 1.02], "O85": [-2.08, 2.14, 1.16], "Si143": [2.2, 0.4, -2.42], "O62": [-3.32, -0.39, -0.08], "O54": [2.11, 1.35, 2.25], "O187": [-0.81, 1.32, 3.04], "O188": [2.15, 1.94, -2.02], "O165": [0.94, 0.22, -3.4], "Hf5": [2.23, -0.66, 2.98], "Si130": [-0.33, -3.41, -1.98]}, "PBEsol's initial-state changes of the near atoms' lines, with no hole, eV": {"Si138 2p": -0.61, "Hf21 4f": -0.69, "O67 1s": -0.6, "O60 1s": -0.66, "O213 1s": -0.13, "O170 1s": -0.94, "O208 1s": -0.55, "O85 1s": -0.26, "Si143 2p": -0.61, "O62 1s": -0.53, "O54 1s": -0.41, "O187 1s": -0.53, "O188 1s": -0.31, "O165 1s": -0.33, "Hf5 4f": -0.39, "Si130 2p": -0.57}}], "agreement_of_the_functionals_on_the_changes": {"margin": 0.1, "all methods": {"on_each_atom's_sign": {"agree": 3, "disagree": 0, "too_close_to_tell": 1}, "on_each_pair's_order": {"agree": 6, "disagree": 0}}, "r²SCAN against HSE06": {"on_each_atom's_sign": {"agree": 4, "disagree": 0}, "on_each_pair's_order": {"agree": 6, "disagree": 0}, "mean_difference": -0.02, "mean_absolute_difference_as_percent_of_the_mean_size": 4.9, "mean_absolute_difference_in_changes_between_atoms_as_percent_of_their_mean_size": 4.9}, "PBEsol against HSE06": {"on_each_atom's_sign": {"agree": 3, "disagree": 0, "too_close_to_tell": 1}, "on_each_pair's_order": {"agree": 6, "disagree": 0}, "mean_difference": -0.0225, "mean_absolute_difference_as_percent_of_the_mean_size": 8.7, "mean_absolute_difference_in_changes_between_atoms_as_percent_of_their_mean_size": 8.3}}, "median minutes for one hole on 32 CPUs, with each functional starting from the last one's orbitals": {"PBEsol": 5.2, "r²SCAN": 5.4, "HSE06": 35.9}, "run_times": ["single points of the ground state in VASP, in PBEsol, then r²SCAN, then HSE06, 3 runs (225 to 226 atoms): 1,808 to 3,117 s each on 32 vCPUs (AMD EPYC).", "single points with a core hole in VASP, in PBEsol, then r²SCAN, then HSE06, 17 runs (225 to 226 atoms): 1,866 to 9,989 s each on 32 vCPUs (AMD EPYC, Intel Xeon).", "single points with a core hole and no empty bands in VASP, from PBEsol's ground state, in PBEsol, then r²SCAN, 2 runs (226 atoms): 839 to 1,697 s each on 32 vCPUs (AMD EPYC)."]}